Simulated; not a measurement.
{"formula": "OsGe2", "space_group": "C2/m", "property": "relaxed structure and ground state", "method": {"name": "revPBE+D3", "program": "dft", "in_general": "The crystal is relaxed with density functional theory in a plane-wave PAW code, using revPBE+D3, with spin. That is revPBE, a GGA functional, with the D3(BJ) correction for dispersion forces. DFT starts from a learned potential's guess (PET-MAD or PET-OMat) where that lies near the starting structure, and from the starting structure too where the guess goes far. A few collinear magnetic orders are tried wherever a moment survives, and the relaxation keeps the starting symmetry unless such an order lowers it. All this is at 0 K, for perfectly ordered crystals, without zero-point energy, spin–orbit coupling or a Hubbard U."}, "structure": {"cell": {"a": 8.992, "b": 3.073, "c": 7.653, "beta": 119.15}, "sites": [["Os", "4i", 0.1539, 0, 0.2001], ["Ge", "4i", 0.1426, 0, 0.5308], ["Ge", "4i", 0.3984, 0, 0.1132]], "relaxed_in": "revPBE+D3", "starting_structure": "a calculated one from the Materials Project", "before_relaxation": {"space_group": "C2/m", "cell": {"a": 9.001, "b": 3.114, "c": 7.716, "beta": 119.21}, "sites": [["Os", "4i", 0.1547, 0, 0.2014], ["Ge", "4i", 0.1439, 0, 0.532], ["Ge", "4i", 0.3987, 0, 0.1086]]}}, "values": {"volume_Å3_per_atom": 15.39, "density_g_per_cm3": 12.07, "formation_energy_eV_per_atom": -0.175, "band_gap_eV": 0.0, "magnetic_order": "none"}, "notes_on_the_results": {"notes": ["Relaxed OsGe₂: space group C2/m, 6 atoms in the primitive cell, 15.39 Å³ per atom, 12.07 g/cm³", "Neighbours: Os has 8 Ge at 2.51 to 2.69 Å and 3 Os (1 at 2.96 and 2 at 3.07 Å). Ge1 has 3 Ge (1 at 2.37 and 2 at 2.68 Å) and 3 Os (2 at 2.51 and 1 at 2.58 Å). Ge2 has 5 Os (2 at 2.57, 1 at 2.59 and 2 at 2.69 Å) and 5 Ge (2 at 2.83 and 3 at 3.07 Å).", "Formation energy: −0.175 eV per atom, from hcp Os (space group P6_3/mmc) and Ge (space group Fd-3m).", "Magnetism: no moments. No lower state came from starting with parallel spins.", "Band gap (revPBE+D3): none, as the valence and conduction bands overlap, by at least 0.19 eV. The density of states at the Fermi level, averaged over about 0.1 eV, is 0.13 per eV per atom."]}, "run_times": {"this_calculation": ["revPBE+D3 single point, 5 runs (6 atoms): from 7 s (400 k-points, light settings) to 17 s (1,080 k-points) on 4 vCPUs (AMD EPYC), summing to 54 s.", "revPBE+D3 relaxation (6 atoms, 450 k-points, 7 steps): 14 s on 4 vCPUs (AMD EPYC).", "revPBE+D3 single point with band energies, 2 runs (6 atoms, 525 k-points): 6 s (bands at 637 k-points) and 20 s (bands at 2,242 k-points) on 16 vCPUs.", "revPBE+D3 single point with band energies, 2 runs (6 atoms, 525 k-points): 6 s (bands at 23 k-points) and 6 s (bands at 15 k-points) on 4 vCPUs (AMD EPYC).", "s-dftd3, D3 dispersion energies at several volumes (6 atoms): 1 s on 4 vCPUs (Intel Xeon).", "Together these used 12 vCPU-minutes."]}}